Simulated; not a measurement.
{"material": "amorphous SiO₂/largely crystalline HfO₂ with an oxide layer of 50% Pr and 50% Zr", "family": "dipole layers between amorphous silica and largely crystalline hafnia", "design": {"dopant": "Zr", "codopant": "Pr", "share": 50}, "added_cations_1e14_per_cm2": {"Pr": 3.63, "Zr": 3.63}, "method": "Learned potentials made this structure. NEP89 quenched the two films, and PET-MAD relaxed them, and then, with every mass set to 25 u, melted the middle of the stack at 5000 K, held it at 3200 K for 4.5 ps, cooled it to 1400 K in 9 ps and then to 100 K, and relaxed it. r²SCAN in our DFT code at 500 eV (PAW, Γ point, dipole correction) then relaxed it for up to 12 steps, towards 0.12 eV/Å. Atoms tagged 0 stayed where the potentials put them, and those tagged 2 moved as one body. The undoped stacks' and crystalline oxides' values were calculated beforehand in our DFT code, with the same PAW files. A threshold shift is the vacuum step of a blank, which is the same stack with a layer of HfO₂, less this stack's. The learned potential is poor for open 4f shells, so it melted La in place of Pr, and only the DFT relaxation tells the two apart. There Pr is trivalent, with its 4f electrons held in the core, so their levels are left out of the gap.", "check_against_measurements": "This method missed its check: for six elements, differences between mean shifts were 0.32 V off, where 0.25 was allowed and predicting no change gives 0.44. That supports a large change's direction, and not its size. The other quantities are unchecked. No measured shift was compared for Pr. No measured shift was compared for Zr.", "limits": "There is no silicon channel, gate metal or fixed charge, and the layer was put at the interface by hand. The potentials have no explicit long-range electrostatics. PET-MAD's energies favour large dipoles more than r²SCAN's do, so it probably exaggerates differences between layers. The slab's free faces can set its gap. The melt's height is fixed by an assumed volume for each oxide, which the added thickness mostly repeats.", "note": "This is one small glass. Its step scatters from glass to glass by 0.6 to 1.2 V, depending on the layer, so only the mean of many is a prediction. A state's shares are as our DFT code divides it among the atoms, and another division would give other shares.", "caution": "Some of these results are doubtful; see the notes after them.", "zero_of_the_shifts": "The blank only adds HfO₂ to HfO₂, which should shift nothing, yet its vacuum step lies 0.26 ± 0.05 V from that of the stack with no layer, for an unknown cause. So the zero of these shifts is unsure by about that much, and those from the blank were mostly more negative than the measured ones.", "threshold_shift_of_all_cells_V": {"mean": -0.477, "standard_error": 0.066, "cells": 127, "mean_from_the_stack_with_no_layer": -0.214}, "r2SCAN": {"vacuum_step_hafnia_less_silica_eV": -1.815, "slab_gap_eV": 3.866, "highest_filled_state_shares": {"Si": 0.0, "O": 0.93, "Hf": 0.03, "Zr": 0.01, "Pr": 0.02}, "lowest_empty_state_shares": {"Si": 0.0, "O": 0.4, "Hf": 0.6, "Zr": 0.0, "Pr": 0.0}, "threshold_shift_V": 0.199, "largest_force_left_eV_per_angstrom": 0.091, "dopants": {"Pr": {"effective_coordination_number": 5.03, "oxygen_bond_angstrom": 2.402, "share_of_its_oxygens_on_Si": 0.58, "share_of_its_oxygens_on_Hf": 0.37}, "Zr": {"effective_coordination_number": 5.59, "oxygen_bond_angstrom": 2.096, "share_of_its_oxygens_on_Si": 0.33, "share_of_its_oxygens_on_Hf": 0.67}}, "Si_O_Si_bridges": 40, "oxygens_on_one_Si": 15, "O_O_bonds": 0}, "structure_from_the_learned_potentials": {"cell_angstrom": [10.5, 10.5, 29.0], "elements": "Si O Si O O O O O O Si O O O O Si Si O Si O Si O O O O Si O Si Si O O Si O O Si Si Si O O O Si O Si O O O Si Si Si Si O O O O O O O O O O O Si Si O O Si O O Si O O O O Hf O O O O O O O O O O O Hf Hf Hf O Hf O O O O O Hf Hf O O Hf O Hf O O O Hf O O O O Hf Hf O O Hf O O O O Hf Hf O O Hf Hf O O Hf O O Hf O O O Hf Hf O O O Hf O Hf O Hf O O O O O O O O O Zr O Zr Pr O Pr O Zr O Zr Pr O Pr O", "tags": "1110101011001010111000011000011000001001101011011110011011100010000111001111212221121112122211122121222212112221222121112112111221111221122122221111111111111111111111", "positions_angstrom": [[7.583, 9.294, 11.347], [0.315, 0.843, 10.409], [2.44, 0.108, 15.489], [9.895, 1.526, 6.106], [2.677, 1.707, 15.156], [2.95, 8.216, 5.384], [6.015, 0.621, 14.573], [3.954, 6.67, 8.809], [9.996, 3.403, 11.15], [8.424, 3.622, 11.485], [7.539, 0.433, 5.338], [5.524, 9.154, 5.309], [3.782, 6.391, 13.5], [8.316, 4.594, 7.75], [4.731, 5.209, 12.972], [4.426, 3.384, 8.632], [3.907, 3.835, 12.408], [7.225, 4.488, 8.913], [1.966, 2.875, 10.63], [0.412, 2.685, 6.649], [1.203, 8.597, 7.295], [1.874, 0.763, 8.274], [1.94, 2.366, 6.233], [7.161, 5.936, 9.599], [7.056, 6.228, 11.174], [10.326, 4.081, 6.084], [7.068, 9.426, 5.779], [8.041, 10.284, 8.379], [0.317, 2.795, 8.278], [5.144, 8.727, 10.187], [1.728, 2.977, 14.756], [9.375, 7.399, 7.33], [2.1, 6.208, 6.878], [9.219, 7.242, 5.712], [4.06, 9.236, 6.039], [2.875, 1.327, 7.084], [2.45, 4.361, 15.124], [3.12, 4.274, 8.304], [8.546, 5.795, 5.387], [0.94, 3.645, 11.824], [6.406, 9.702, 12.399], [1.636, 7.568, 6.106], [8.835, 9.748, 12.292], [5.764, 4.244, 8.279], [7.633, 3.406, 10.075], [3.576, 2.604, 11.39], [8.265, 1.59, 6.215], [4.113, 8.265, 9.074], [1.426, 7.674, 10.328], [3.506, 1.087, 11.868], [7.675, 10.067, 9.924], [0.289, 7.352, 5.179], [3.415, 0.221, 6.04], [1.39, 8.035, 11.908], [2.674, 8.651, 9.83], [9.588, 9.929, 8.043], [5.574, 5.918, 11.726], [4.556, 2.861, 10.138], [5.862, 4.678, 14.037], [7.849, 1.303, 7.793], [10.303, 8.498, 8.093], [2.657, 5.803, 8.353], [1.618, 6.207, 9.563], [7.112, 9.356, 7.411], [8.732, 4.411, 6.206], [4.313, 8.902, 7.59], [8.168, 8.371, 5.178], [1.019, 1.73, 9.327], [9.549, 0.459, 14.447], [0.025, 8.182, 9.66], [4.19, 2.051, 7.729], [7.878, 3.098, 5.713], [4.17, 10.04, 18.287], [5.929, 0.703, 18.089], [0.591, 3.165, 20.003], [0.563, 5.828, 20.136], [0.655, 4.205, 23.821], [9.568, 0.44, 18.22], [4.156, 4.205, 23.821], [0.656, 9.454, 23.822], [9.408, 1.796, 21.812], [4.283, 0.607, 20.143], [2.145, 5.875, 18.071], [7.656, 9.453, 23.821], [7.588, 9.73, 18.486], [6.414, 1.544, 16.204], [6.0, 7.051, 19.694], [4.157, 9.454, 23.821], [2.233, 7.048, 19.663], [5.907, 9.771, 22.002], [5.905, 1.798, 21.812], [9.407, 9.77, 22.001], [0.463, 8.336, 19.582], [5.896, 5.738, 18.207], [9.027, 6.925, 16.004], [2.406, 8.303, 23.392], [4.153, 7.013, 23.759], [6.013, 3.166, 17.545], [9.407, 3.054, 23.394], [0.343, 2.846, 15.584], [4.157, 5.638, 22.291], [7.658, 4.204, 23.822], [7.659, 7.012, 23.762], [4.158, 1.764, 23.768], [9.292, 7.182, 19.585], [2.406, 4.523, 22.003], [2.741, 8.703, 18.666], [0.388, 7.341, 15.841], [9.407, 4.518, 21.999], [5.907, 3.053, 23.395], [9.407, 8.303, 23.393], [7.688, 0.593, 20.081], [0.656, 7.012, 23.766], [4.158, 0.392, 22.296], [2.401, 7.049, 21.808], [4.11, 6.355, 20.141], [0.657, 1.763, 23.767], [1.02, 0.011, 16.409], [7.561, 4.566, 18.138], [0.925, 9.97, 18.478], [2.408, 1.801, 21.813], [5.706, 8.676, 18.487], [9.378, 1.948, 19.693], [2.406, 3.055, 23.396], [0.673, 0.625, 20.159], [2.49, 0.749, 18.376], [2.451, 2.192, 19.722], [5.908, 4.521, 22.003], [5.907, 7.047, 21.81], [5.854, 2.095, 19.667], [7.687, 8.371, 20.034], [2.143, 3.299, 17.983], [7.599, 3.127, 19.73], [7.658, 0.388, 22.294], [0.656, 5.64, 22.292], [8.774, 8.233, 17.786], [9.376, 5.618, 14.394], [7.657, 1.762, 23.764], [0.658, 0.391, 22.295], [7.679, 5.802, 20.053], [7.659, 5.638, 22.292], [9.41, 7.046, 21.81], [5.906, 8.304, 23.392], [2.408, 9.775, 22.004], [3.764, 10.158, 16.34], [8.066, 5.183, 11.962], [1.241, 2.68, 13.149], [9.41, 5.76, 18.046], [1.23, 5.133, 12.161], [7.985, 2.604, 15.598], [2.289, 9.787, 14.1], [7.954, 8.252, 14.931], [9.671, 1.388, 16.205], [8.076, 2.85, 12.837], [7.718, 10.01, 14.156], [3.949, 4.547, 17.269], [4.209, 3.221, 19.635], [4.105, 9.348, 12.174], [7.648, 7.693, 11.32], [0.572, 4.478, 18.445], [7.805, 0.133, 16.467], [7.854, 4.341, 14.342], [0.494, 10.488, 12.528], [9.452, 3.1, 17.962], [1.45, 6.471, 13.992], [7.658, 5.232, 16.238]]}, "structure_after_r2SCAN": {"cell_angstrom": [10.5, 10.5, 29.0], "elements": "Si O Si O O O O O O Si O O O O Si Si O Si O Si O O O O Si O Si Si O O Si O O Si Si Si O O O Si O Si O O O Si Si Si Si O O O O O O O O O O O Si Si O O Si O O Si O O O O Hf O O O O O O O O O O O Hf Hf Hf O Hf O O O O O Hf Hf O O Hf O Hf O O O Hf O O O O Hf Hf O O Hf O O O O Hf Hf O O Hf Hf O O Hf O O Hf O O O Hf Hf O O O Hf O Hf O Hf O O O O O O O O O Zr O Zr Pr O Pr O Zr O Zr Pr O Pr O", "tags": "1110101011001010111000011000011000001001101011011110011011100010000111001111212221121112122211122121222212112221222121112112111221111221122122221111111111111111111111", "positions_angstrom": [[7.364, 9.231, 11.273], [0.248, 0.851, 10.362], [2.19, 0.169, 15.308], [9.895, 1.526, 6.106], [2.465, 1.777, 15.056], [2.95, 8.216, 5.384], [5.739, 0.661, 14.361], [3.954, 6.67, 8.809], [9.89, 3.433, 11.04], [8.326, 3.58, 11.419], [7.539, 0.433, 5.338], [5.524, 9.154, 5.309], [3.647, 6.417, 13.377], [8.316, 4.594, 7.75], [4.563, 5.202, 12.858], [4.426, 3.384, 8.632], [3.709, 3.835, 12.363], [7.216, 4.482, 8.886], [1.881, 2.881, 10.551], [0.412, 2.685, 6.649], [1.203, 8.597, 7.295], [1.874, 0.763, 8.274], [1.94, 2.366, 6.233], [7.16, 5.934, 9.56], [6.91, 6.174, 11.12], [10.326, 4.081, 6.084], [7.068, 9.426, 5.779], [8.041, 10.284, 8.379], [0.317, 2.795, 8.278], [5.146, 8.718, 10.178], [1.495, 3.021, 14.632], [9.375, 7.399, 7.33], [2.1, 6.208, 6.878], [9.219, 7.242, 5.712], [4.06, 9.236, 6.039], [2.875, 1.327, 7.084], [2.222, 4.415, 14.981], [3.12, 4.274, 8.304], [8.546, 5.795, 5.387], [0.825, 3.66, 11.719], [6.203, 9.691, 12.319], [1.636, 7.568, 6.106], [8.622, 9.667, 12.23], [5.764, 4.244, 8.279], [7.539, 3.364, 10.024], [3.468, 2.607, 11.331], [8.265, 1.59, 6.215], [4.122, 8.258, 9.063], [1.411, 7.663, 10.307], [3.367, 1.09, 11.78], [7.601, 10.042, 9.893], [0.289, 7.352, 5.179], [3.415, 0.221, 6.04], [1.348, 8.044, 11.885], [2.676, 8.639, 9.842], [9.588, 9.929, 8.043], [5.406, 5.814, 11.569], [4.518, 2.873, 10.144], [5.686, 4.656, 13.911], [7.849, 1.303, 7.793], [10.303, 8.498, 8.093], [2.657, 5.803, 8.353], [1.614, 6.206, 9.555], [7.112, 9.356, 7.411], [8.732, 4.411, 6.206], [4.313, 8.902, 7.59], [8.168, 8.371, 5.178], [1.004, 1.729, 9.313], [9.315, 0.497, 14.282], [0.012, 8.177, 9.658], [4.19, 2.051, 7.729], [7.878, 3.098, 5.713], [3.87, 10.052, 18.063], [5.613, 0.73, 17.844], [0.276, 3.184, 19.763], [0.256, 5.841, 19.884], [0.333, 4.226, 23.557], [9.289, 0.5, 17.973], [3.835, 4.226, 23.557], [0.334, 9.475, 23.558], [9.086, 1.816, 21.548], [3.975, 0.628, 19.9], [1.833, 5.898, 17.813], [7.335, 9.474, 23.557], [7.272, 9.748, 18.245], [6.118, 1.586, 15.975], [5.684, 7.066, 19.426], [3.836, 9.474, 23.557], [1.921, 7.063, 19.397], [5.585, 9.792, 21.738], [5.583, 1.818, 21.548], [9.086, 9.791, 21.737], [0.173, 8.352, 19.36], [5.59, 5.785, 17.928], [8.849, 6.973, 15.805], [2.084, 8.324, 23.128], [3.831, 7.034, 23.495], [5.69, 3.209, 17.311], [9.086, 3.075, 23.13], [0.098, 2.916, 15.438], [3.835, 5.659, 22.027], [7.337, 4.225, 23.558], [7.337, 7.033, 23.498], [3.836, 1.784, 23.505], [8.997, 7.215, 19.34], [2.084, 4.543, 21.739], [2.44, 8.713, 18.413], [0.174, 7.51, 15.626], [9.086, 4.539, 21.735], [5.585, 3.074, 23.131], [9.086, 8.323, 23.129], [7.379, 0.608, 19.826], [0.335, 7.033, 23.502], [3.836, 0.412, 22.032], [2.079, 7.07, 21.544], [3.799, 6.364, 19.879], [0.336, 1.784, 23.503], [0.761, 0.056, 16.182], [7.259, 4.602, 17.88], [0.616, 9.975, 18.23], [2.087, 1.822, 21.55], [5.407, 8.694, 18.238], [9.064, 1.984, 19.443], [2.085, 3.076, 23.132], [0.364, 0.637, 19.909], [2.183, 0.753, 18.142], [2.132, 2.206, 19.468], [5.586, 4.542, 21.74], [5.586, 7.067, 21.546], [5.538, 2.124, 19.409], [7.375, 8.388, 19.784], [1.835, 3.305, 17.756], [7.279, 3.144, 19.484], [7.336, 0.409, 22.03], [0.334, 5.661, 22.028], [8.539, 8.308, 17.573], [9.262, 5.617, 14.282], [7.335, 1.783, 23.5], [0.336, 0.412, 22.031], [7.37, 5.822, 19.782], [7.337, 5.658, 22.028], [9.088, 7.067, 21.546], [5.585, 8.324, 23.128], [2.086, 9.795, 21.74], [3.5, 10.16, 16.128], [7.904, 5.123, 11.934], [1.066, 2.681, 13.036], [9.141, 5.822, 17.792], [1.102, 5.147, 12.054], [7.722, 2.64, 15.44], [2.072, 9.874, 13.907], [7.683, 8.252, 14.781], [9.394, 1.438, 16.004], [7.995, 2.789, 12.757], [7.477, 10.02, 14.028], [3.651, 4.564, 17.057], [3.893, 3.242, 19.388], [3.914, 9.388, 12.102], [7.462, 7.635, 11.357], [0.268, 4.489, 18.195], [7.512, 0.174, 16.246], [7.7, 4.364, 14.183], [0.254, 10.439, 12.434], [9.132, 3.164, 17.743], [1.315, 6.504, 13.862], [7.412, 5.288, 16.018]]}, "notes_on_the_results": {"known_limit": "Where our DFT code holds a lanthanide's 4f shell in the core, it uses pslibrary's PAW files with an added f projector. That projector was set by agreement with VASP, so a repeat in VASP isn't wholly independent. "}, "run_times": ["melt and quench of 2 cells with the learned potential PET-MAD, 64 runs (166 atoms): 2,256 to 5,454 s each on 4 vCPUs (AMD EPYC, Intel Xeon).", "r²SCAN relaxation in our DFT code, 128 runs (166 atoms): 138 to 1,035 s each on 16 vCPUs (AMD EPYC, Intel Xeon).", "HSE06 single point in our DFT code, 4 runs (166 atoms): 427 to 1,024 s each on 16 vCPUs (AMD EPYC, Intel Xeon)."]}